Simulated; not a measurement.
{"formula": "BaHgS2", "space_group": "Pmc2_1", "property": "the gap in a hybrid made for molecules, with unscreened exchange at long range", "method": {"name": "a long-range corrected hybrid, starting from the crystal as relaxed in r²SCAN+rVV10", "program": "dft", "settings": {"hybrid": "LC-wPBE"}, "run_in": "LC-ωPBE", "as_run": ["The DFT code calculated the crystal as relaxed in r²SCAN+rVV10, with no atom moved, in LC-ωPBE, which has no exact exchange at short range and 100% at long range, on PBE."], "in_general": "CAM-B3LYP (Yanai et al., 2004) and LC-ωPBE (Vydrov and Scuseria, 2006) lack a crystal's screening. Spin–orbit coupling and zero-point motion are left out. Allowing for those, in our tests CAM-B3LYP's gaps were 1 to 3 eV too wide in semiconductors and main-group oxides, and LC-ωPBE's 4 to 5, reaching 5 and 7 with partly filled d shells. CAM-B3LYP was within about 1 eV in alkali halides and alkaline-earth fluorides. The DFT code gives the levels and the moments. Our own scripts find the band edges, taking levels between the k-mesh's points from a like hybrid of shorter range."}, "notes": ["The DFT code calculated the crystal as relaxed in r²SCAN+rVV10, with no atom moved, in LC-ωPBE, which has no exact exchange at short range and 100% at long range, on PBE."], "structure": {"cell": {"a": 4.218, "b": 14.363, "c": 7.337}, "sites": [["Ba", "2a", 0, 0.1015, 0], ["Ba", "2a", 0, 0.3911, 0.3221], ["Hg", "2b", 0.5, 0.142, 0.5035], ["Hg", "2b", 0.5, 0.3523, 0.8395], ["S", "2a", 0, 0.2234, 0.6155], ["S", "2b", 0.5, 0.0159, 0.2745], ["S", "2b", 0.5, 0.262, 0.1067], ["S", "2b", 0.5, 0.4688, 0.6142]], "relaxed_in": "r²SCAN+rVV10", "starting_structure": "a measured one from the Crystallography Open Database"}, "values": {"band_gap_by_LC-ωPBE_in_eV": 6.57}, "notes_on_the_results": {"notes": ["Band gap (LC-ωPBE): 6.57 eV, indirect, from a point near k = (0.05, 0, 0) to the zone-boundary point k = (0, 0.5, 0). At their nearest, the two edges' k-points lie 0.23 Å⁻¹ apart. The least direct gap is 6.64 eV, at the zone-boundary point k = (0, 0.5, 0). r²SCAN+rVV10's own gap is 1.44 eV, and its least direct gap is 1.49 eV. Here k is in the reciprocal axes of the conventional cell."]}, "run_times": {"this_calculation": ["LC-ωPBE single point (16 atoms, 32 k-points): 77 s on 32 vCPUs (AMD EPYC).", "The DFT code, double-range-separated hybrid single point with band energies (16 atoms, 32 k-points, bands at 4 k-points): 92 s on 32 vCPUs (AMD EPYC).", "Together these used 90 vCPU-minutes."]}}